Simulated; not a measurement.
{"formula": "Nb2V4Sn3C3", "space_group": "C2/c", "property": "Bader charges", "method": {"name": "r²SCAN, with Bader's analysis of the density", "program": "our DFT code", "known_error": "In our tests on over 100 crystals, our DFT code's and VASP's mean charges of an element differed by 0.01 e in the median, and by about 0.3 e at most, in perchlorates, where our DFT code's match a calculation with all the electrons."}, "notes": ["A Bader charge is not an oxidation state: in a salt it's usually smaller, and in an alloy it also counts how the atoms share the space.", "Our own script averages the atoms' charges, and gives any maximum of the density on a bond between two like atoms of a non-metal or metalloid to those atoms.", "Electrons between the atoms, as in an electride, count as an atom's unless the density has a maximum there.", "The values leave out spin–orbit coupling.", "The remaining notes are on the crystal's structure and ground state.", "r²SCAN puts grey tin, the reference for Sn, about 0.1 eV per atom too far below white tin, the metal (against the real difference in Mehl et al., arXiv:2010.07168). So a metal's formation energy can be about 0.1 eV too high for each Sn atom, as our fit to measured intermetallics also finds, with a wide scatter. That changes its energy above the hull only where elemental Sn is a competing phase.", "r²SCAN can give a metal moments that are too large, or that the real one lacks, and can choose the wrong order."], "values": {"mean_charges_e": {"Nb": 1.34, "V": 1.21, "Sn": -0.64, "C": -1.87}, "mean_basin_volumes_Å3": {"Nb": 13.4, "V": 10.0, "Sn": 23.5, "C": 11.7}}, "structure": {"cell": {"a": 9.481, "b": 5.468, "c": 13.666, "beta": 103.36}, "sites": [["Nb", "8f", 0.0545, 0.0829, 0.9148], ["V", "8f", 0.1088, 0.4165, 0.0766], ["V", "8f", 0.2246, 0.4165, 0.4235], ["Sn", "4e", 0, 0.5624, 0.25], ["Sn", "8f", 0.1772, 0.0936, 0.2502], ["C", "4c", 0.25, 0.25, 0], ["C", "8f", 0.0854, 0.2568, 0.5]], "relaxed_in": "r²SCAN", "starting_structure": "a calculated one from the Open Quantum Materials Database"}, "ground_state": {"method": "r²SCAN", "program": "our DFT code", "energy_above_hull_meV_per_atom": 45, "magnetic_order": "antiferromagnetic"}, "run_times": {"this_property": ["Our DFT code, r²SCAN single point with Bader charges (24 atoms, 288 k-points, spin-polarised): 8.2 min on 16 vCPUs (Intel Xeon)."]}}